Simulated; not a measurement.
{"case": "Sn in place of Si at the interface of NiSi₂(001) on Si(001)", "method": "The results below are calculated by density functional theory, and not measured. Each follows the name of its functional. The learned potential PET-MAD relaxed 165 starting structures. From its lowest, r²SCAN in our DFT code (PAW, 500 eV, Gaussian smearing of 0.1 eV) relaxed 10 to 0.02 eV/Å on a shifted 3×3 k-mesh, and gave the listed sites' values on 6×6. The slab has a dipole correction. Its two ends are held, at the distance that PET-MAD's relaxation or else the clean cell gave, unless r²SCAN's stress across it was over 0.3 GPa and so reset that. HSE06, also in our DFT code, ran on the whole cell at r²SCAN's structures. Its value is its difference from r²SCAN on 4×4, added to r²SCAN's. Taking that on 3×3 instead moves the energies and shifts that are given by up to 0.02 eV. For 4 of HSE06's sites our DFT code warned that a state with a gap or unpaired electrons might lie lower, which wasn't pursued. Band edges are the bulk crystal's in the same functional, placed in the cell by the potential at its atoms. For the lower density, only each region's lowest site, and any undistorted rival of a distorted one, were relaxed again by r²SCAN in a wider cell, with spin where they had it and values on 3×3. The meshes leave a change of under about 0.03 eV between the densities unresolved. A site has spin only where a moment is given. Nothing has spin–orbit coupling.", "check_against_measurements": "This method failed its check against measurements: r²SCAN missed 14 segregation and partition energies at silicides and germanides by 0.46 eV (root mean square), against 0.28 eV for guessing zero, though nearly all of those rest on one study each and about half weren't at equilibrium. Its shifts at the lowest site missed 22 measured changes in the effective barrier, mostly at unknown densities of dopant, by 0.26 eV, against 0.29 eV for guessing no change, and had the right sign for only 11 of the 15 that were 0.1 eV or more. No measurement tested the segregation energy from the semiconductor's interior, which site is lowest, the barriers themselves, or any value in HSE06 or at the lower density.", "numerical_checks": "In 24 cases at contacts, r²SCAN single points in VASP came within 0.08 eV of our DFT code's for one segregation energy each and any shift, and a finer k-mesh moved those by up to 0.04 eV. A longer search found no lower site for that energy but for a form of Se in Si that only a dense sheet can take. A slab thinner by a fifth moved four dopants' energies at one contact by up to 0.07 eV from the semiconductor's interior and 0.13 eV from the metal's.", "limits": "This is one ordered interface at 0 K, with one dopant atom in each cell. It has no steps, dislocations, vacancies, clusters or second phases, which can dominate a real sample, and nothing tests whether so much of the dopant would dissolve.", "interface": "Calculated figures here are r²SCAN's, unless another method is named. NiSi₂ (fluorite type, space group Fm-3m, with a = 5.39 Å before straining) is laid with its (001) face on Si(001), and its [1 0 0] direction along the semiconductor's [1 0 0]. The semiconductor has r²SCAN's own lattice, and the contact is strained to fit it, by +1.1% both along that direction and across it. The Si ends in a plane of 4 Si, with 2 bonds between those atoms. The next plane has 4 Ni, and the one over it 8 Si. The bonds from the semiconductor to the contact, up to 1.2 times the sum of the covalent radii, are 12 Si–Ni of 2.35 to 2.36 Å and 4 Si–Si of 2.52 Å. Each Ni atom at the interface has seven Si neighbours. The slab has 30 Å of the semiconductor under 16 Å of the contact. The contact's far face is held on the strained crystal's sites, and is bare. Hydrogen closes every bond of the semiconductor's far face. The learned potential PET-MAD searched over where each crystal ends and how the two lie, with single atoms of Ni and Si added or removed, and r²SCAN relaxed 7 of its lowest structures. The lowest of those was taken. Short anneals with that potential then found no lower arrangement of the same atoms. The search may have missed a lower structure, and kept only abrupt ones, so any mixing or further reaction of the two crystals is left out. The structure wasn't compared with a measured one.", "definitions": "The segregation energy is that of the cell with Sn on the lowest site found at the interface, less that with it on the lowest found in one side's interior, both in place of Si. It is negative where the dopant prefers the interface, which reaches from about 3.8 Å under the boundary to 3.8 Å over it. The boundary is the height at which Si, below, meets NiSi₂. The energies in sites count from that lowest site at the interface. Every cell is neutral and has one dopant, so in an interior too the dopants form a sheet. Its carriers can pass to the other side, 1 to 2 nm away, so that reference isn't a bulk crystal's at a set Fermi level. The shift is the doped cell's barrier for electrons less the clean cell's, from the electrostatic potential at the deep atoms of each side, so that it includes any band bending in the first 1 to 2 nm. The barrier for holes changes by as much the other way. A barrier lies between the Fermi level and a band edge of bulk Si, and is negative where the Fermi level is in that band. Sn was also tried in place of Ni or as an interstitial, with DFT only where the potential put that near the lowest. Sites that replace different atoms are compared at the chemical potentials that the crystals Si and NiSi₂ set.", "dopant_density_in_1e14_per_cm2": 1.69, "segregation_energy_eV": {"from the interior of Si": {"r2SCAN": -0.02, "HSE06": -0.03}, "from the interior of NiSi₂": {"r2SCAN": -0.8, "HSE06": -0.72}}, "electron_barrier_shift_eV": {"r2SCAN": -0.03, "HSE06": -0.03}, "lowest_site_at_the_interface": {"relaxed_in": "r2SCAN", "place": "the third atomic layer of Si", "sort": "in place of Si", "height_over_the_boundary_A": -3.2, "neighbours": "4 Si at 2.51 to 2.53 Å", "replaces_atom": 90}, "partition_energy_eV": {"inside NiSi₂ less inside Si": {"r2SCAN": 0.78, "HSE06": 0.69}}, "barriers_eV": {"r2SCAN": {"clean": {"for electrons": 0.22, "for holes": 0.56}, "doped": {"for electrons": 0.19, "for holes": 0.59}}, "HSE06": {"clean": {"for electrons": 0.33, "for holes": 0.82}, "doped": {"for electrons": 0.3, "for holes": 0.85}}}, "at_a_lower_density_in_r2SCAN": {"dopant_density_in_1e14_per_cm2": 0.84, "segregation_energy_eV": {"from the interior of Si": -0.03, "from the interior of NiSi₂": -0.83}, "electron_barrier_shift_eV": -0.02, "neighbours_at_the_interface": "4 Si at 2.51 to 2.54 Å"}, "sites": [{"relaxed_in": "r2SCAN", "place": "the interior of Si", "sort": "in place of Si", "height_over_the_boundary_A": -16.7, "neighbours": "4 Si at 2.52 Å", "replaces_atom": 43, "counts_as_the_interface": false, "energy_eV": {"r2SCAN": 0.02, "HSE06": 0.03}}, {"relaxed_in": "r2SCAN", "place": "the seventh atomic layer of Si", "sort": "in place of Si", "height_over_the_boundary_A": -8.6, "neighbours": "4 Si at 2.53 Å", "replaces_atom": 60, "counts_as_the_interface": false, "energy_eV": {"r2SCAN": 0.0}}, {"relaxed_in": "r2SCAN", "place": "the third atomic layer of Si", "sort": "in place of Si", "height_over_the_boundary_A": -3.2, "neighbours": "4 Si at 2.52 to 2.55 Å", "replaces_atom": 86, "counts_as_the_interface": true, "energy_eV": {"r2SCAN": 0.03, "HSE06": 0.05}, "electron_barrier_shift_eV": {"r2SCAN": -0.08, "HSE06": -0.09}}, {"relaxed_in": "r2SCAN", "place": "the third atomic layer of Si", "sort": "in place of Si", "height_over_the_boundary_A": -3.2, "neighbours": "4 Si at 2.51 to 2.53 Å", "replaces_atom": 90, "counts_as_the_interface": true, "energy_eV": {"r2SCAN": 0.0, "HSE06": 0.0}, "electron_barrier_shift_eV": {"r2SCAN": -0.03, "HSE06": -0.03}}, {"relaxed_in": "r2SCAN", "place": "the second atomic layer of Si", "sort": "in place of Si", "height_over_the_boundary_A": -1.9, "neighbours": "4 Si at 2.50 to 2.58 Å and 1 Ni at 2.58 Å", "replaces_atom": 87, "counts_as_the_interface": true, "energy_eV": {"r2SCAN": 0.14}, "electron_barrier_shift_eV": {"r2SCAN": -0.08}}, {"relaxed_in": "r2SCAN", "place": "the first atomic layer of Si", "sort": "in place of Si", "height_over_the_boundary_A": -0.8, "neighbours": "4 Si at 2.53 to 2.76 Å and 2 Ni at 2.55 Å", "replaces_atom": 88, "counts_as_the_interface": true, "energy_eV": {"r2SCAN": 0.38}, "electron_barrier_shift_eV": {"r2SCAN": -0.07}}, {"relaxed_in": "r2SCAN", "place": "the second atomic layer of NiSi₂", "sort": "in place of Si", "height_over_the_boundary_A": 1.5, "neighbours": "4 Ni at 2.43 to 2.60 Å and 4 Si at 2.80 Å", "replaces_atom": 110, "counts_as_the_interface": true, "energy_eV": {"r2SCAN": 0.2}, "electron_barrier_shift_eV": {"r2SCAN": -0.04}}, {"relaxed_in": "r2SCAN", "place": "the interior of NiSi₂", "sort": "in place of Si", "height_over_the_boundary_A": 9.7, "neighbours": "4 Ni at 2.45 to 2.46 Å and 6 Si at 2.74 to 2.78 Å", "replaces_atom": 132, "counts_as_the_interface": false, "energy_eV": {"r2SCAN": 0.8, "HSE06": 0.72}}], "change_in_an_electrons_potential_energy": {"about": "In r²SCAN, with the dopant on that lowest site: the median over the other atoms in slices of 4 Å, against the deep atoms of Si.", "height_over_the_boundary_A": [-30, -26, -22, -18, -14, -10, -6, -2, 2, 6, 10, 14, 16], "eV": [0.0, 0.0, 0.0, 0.0, 0.0, 0.0, -0.02, 0.05, 0.02, 0.02, 0.03, 0.03, 0.03]}, "structures": {"about": "Cartesian positions in Å, both relaxed in r²SCAN. The doped one has the lowest site at the interface, and began from PET-MAD's relaxed structure. Atoms count from 1.", "cell": [[7.6993, 0.0, 0.0], [0.0, 7.6993, 0.0], [0.0, 0.0, 61.0305]], "boundary_z": 38.14, "held_atoms": [1, 2, 9, 10, 17, 18, 25, 26, 33, 34, 35, 36, 37, 38, 39, 40, 138, 139, 140, 150, 151, 152, 162, 163, 164, 174, 175, 176], "clean": ["Si 1.605 5.766 7.875", "Si 1.954 7.692 9.158", "Si 3.874 3.843 10.519", "Si 3.837 5.768 11.878", "Si 5.762 1.918 13.238", "Si 5.764 3.843 14.598", "Si 7.689 7.693 15.960", "Si 7.689 1.918 17.321", "Si 1.605 1.918 7.873", "Si 1.954 3.842 9.160", "Si 3.874 7.692 10.517", "Si 3.837 1.917 11.878", "Si 5.762 5.768 13.238", "Si 5.764 7.693 14.599", "Si 7.689 3.843 15.959", "Si 7.689 5.768 17.320", "Si 5.455 5.767 7.873", "Si 5.803 7.692 9.158", "Si 0.024 3.843 10.519", "Si 7.687 5.768 11.878", "Si 1.912 1.918 13.238", "Si 1.915 3.843 14.598", "Si 3.840 7.693 15.960", "Si 3.839 1.918 17.321", "Si 5.455 1.919 7.874", "Si 5.803 3.843 9.160", "Si 0.025 7.692 10.517", "Si 7.687 1.918 11.877", "Si 1.912 5.768 13.238", "Si 1.915 7.693 14.599", "Si 3.840 3.843 15.959", "Si 3.839 5.768 17.320", "H 0.132 5.765 7.675", "H 2.170 5.764 6.501", "H 2.172 1.920 6.500", "H 0.132 1.916 7.671", "H 3.982 5.768 7.669", "H 6.023 5.765 6.500", "H 3.982 1.919 7.673", "H 6.021 1.920 6.501", "Si 1.915 5.768 18.681", "Si 1.914 7.693 20.042", "Si 3.839 3.845 21.403", "Si 3.839 5.769 22.766", "Si 5.764 1.919 24.123", "Si 5.764 3.841 25.486", "Si 7.689 -0.001 26.847", "Si 7.689 1.920 28.216", "Si 1.914 5.770 29.558", "Si 1.915 7.683 30.930", "Si 3.839 3.857 32.290", "Si 1.915 1.919 18.682", "Si 1.914 3.844 20.042", "Si 3.839 7.692 21.403", "Si 3.839 1.919 22.762", "Si 5.764 5.769 24.128", "Si 5.764 7.696 25.486", "Si 7.689 3.841 26.847", "Si 7.689 5.769 28.200", "Si 1.914 1.920 29.580", "Si 1.915 3.857 30.930", "Si 3.839 7.684 32.290", "Si 5.764 5.768 18.681", "Si 5.764 7.692 20.042", "Si 7.689 3.845 21.403", "Si 7.689 5.769 22.766", "Si 1.914 1.919 24.123", "Si 1.914 3.841 25.486", "Si 3.839 -0.001 26.847", "Si 3.839 1.920 28.216", "Si 5.764 5.770 29.558", "Si 5.764 7.683 30.930", "Si 7.689 3.857 32.290", "Si 5.764 1.919 18.682", "Si 5.764 3.844 20.042", "Si 7.689 7.692 21.403", "Si 7.689 1.919 22.762", "Si 1.914 5.769 24.128", "Si 1.914 7.696 25.486", "Si 3.839 3.841 26.847", "Si 3.839 5.769 28.200", "Si 5.764 1.920 29.580", "Si 5.764 3.857 30.930", "Si 7.689 7.684 32.290", "Si 3.840 5.770 33.678", "Si 5.764 1.921 34.971", "Si 5.764 3.827 36.367", "Si 7.689 0.737 37.565", "Si 3.839 1.921 33.624", "Si 5.764 5.771 35.049", "Si 5.764 0.015 36.367", "Si 7.689 3.105 37.565", "Si 7.689 5.770 33.678", "Si 1.915 1.921 34.971", "Si 1.915 3.827 36.367", "Si 3.840 0.737 37.565", "Si 7.689 1.921 33.624", "Si 1.915 5.771 35.049", "Si 1.915 0.015 36.367", "Si 3.840 3.104 37.565", "Ni 1.915 0.035 38.733", "Si 3.840 7.684 39.985", "Si 1.915 1.921 40.026", "Ni 7.689 5.771 41.336", "Si 1.915 5.771 42.599", "Si 7.689 7.688 42.652", "Ni 5.764 3.857 43.964", "Ni 1.915 3.807 38.733", "Si 3.840 3.857 39.985", "Si 1.915 5.770 39.889", "Ni 7.689 1.921 41.373", "Si 1.915 1.921 42.646", "Si 7.689 3.854 42.652", "Ni 5.764 7.684 43.964", "Ni 5.764 0.035 38.733", "Si 7.689 7.684 39.985", "Si 5.764 1.921 40.026", "Ni 3.840 5.771 41.336", "Si 5.764 5.771 42.599", "Si 3.840 7.688 42.652", "Ni 1.915 3.857 43.964", "Ni 5.764 3.807 38.733", "Si 7.689 3.857 39.985", "Si 5.765 5.770 39.889", "Ni 3.840 1.921 41.373", "Si 5.764 1.921 42.646", "Si 3.840 3.854 42.652", "Ni 1.915 7.684 43.964", "Si 7.689 3.852 45.272", "Si 5.765 5.771 45.273", "Ni 3.840 1.921 46.573", "Si 5.765 1.921 47.893", "Si 3.840 3.845 47.899", "Ni 1.915 -0.001 49.179", "Si 3.840 7.697 50.515", "Si 1.915 1.921 50.517", "Ni 7.690 5.771 51.781", "Si 1.915 5.771 53.204", "Si 7.689 7.696 53.204", "Ni 5.765 3.846 54.531", "Si 7.689 7.689 45.272", "Si 5.764 1.921 45.265", "Ni 3.840 5.771 46.588", "Si 5.765 5.771 47.899", "Si 3.840 7.696 47.899", "Ni 1.915 3.843 49.179", "Si 3.840 3.844 50.515", "Si 1.915 5.771 50.514", "Ni 7.690 1.921 51.784", "Si 1.915 1.921 53.204", "Si 7.689 3.846 53.204", "Ni 5.765 7.695 54.531", "Si 3.840 3.852 45.272", "Si 1.915 5.771 45.273", "Ni 7.689 1.921 46.573", "Si 1.915 1.921 47.893", "Si 7.689 3.845 47.899", "Ni 5.765 -0.001 49.179", "Si 7.689 7.697 50.515", "Si 5.765 1.921 50.517", "Ni 3.840 5.771 51.781", "Si 5.765 5.771 53.204", "Si 3.840 7.696 53.204", "Ni 1.915 3.846 54.531", "Si 3.840 7.689 45.272", "Si 1.915 1.921 45.265", "Ni 7.689 5.771 46.588", "Si 1.915 5.771 47.899", "Si 7.689 7.696 47.899", "Ni 5.765 3.843 49.179", "Si 7.689 3.844 50.515", "Si 5.765 5.771 50.514", "Ni 3.840 1.921 51.784", "Si 5.765 1.921 53.204", "Si 3.840 3.846 53.204", "Ni 1.915 7.695 54.531"], "doped": ["Si 1.605 5.766 7.700", "Si 1.954 7.692 8.984", "Si 3.874 3.842 10.347", "Si 3.837 5.767 11.707", "Si 5.762 1.917 13.069", "Si 5.765 3.842 14.430", "Si 7.689 7.692 15.793", "Si 7.689 1.918 17.156", "Si 1.605 1.918 7.699", "Si 1.954 3.842 8.986", "Si 3.874 7.692 10.345", "Si 3.837 1.917 11.707", "Si 5.762 5.767 13.068", "Si 5.765 7.692 14.431", "Si 7.689 3.843 15.793", "Si 7.689 5.767 17.156", "Si 5.455 5.767 7.699", "Si 5.803 7.692 8.984", "Si 0.025 3.842 10.346", "Si 7.687 5.768 11.707", "Si 1.913 1.917 13.069", "Si 1.915 3.842 14.431", "Si 3.840 7.692 15.793", "Si 3.840 1.918 17.155", "Si 5.455 1.919 7.700", "Si 5.803 3.843 8.986", "Si 0.025 7.692 10.345", "Si 7.687 1.917 11.707", "Si 1.913 5.767 13.069", "Si 1.915 7.692 14.431", "Si 3.840 3.843 15.793", "Si 3.840 5.767 17.156", "H 0.132 5.765 7.500", "H 2.170 5.764 6.327", "H 2.172 1.920 6.326", "H 0.132 1.916 7.497", "H 3.982 5.768 7.495", "H 6.023 5.765 6.326", "H 3.982 1.919 7.499", "H 6.021 1.920 6.327", "Si 1.915 5.767 18.518", "Si 1.915 7.693 19.879", "Si 3.838 3.842 21.243", "Si 3.837 5.768 22.605", "Si 5.765 1.918 23.967", "Si 5.764 3.846 25.325", "Si 7.683 -0.009 26.694", "Si 7.674 1.919 28.051", "Si 1.915 5.768 29.419", "Si 1.915 7.715 30.753", "Si 3.813 3.826 32.144", "Si 1.915 1.918 18.517", "Si 1.915 3.842 19.879", "Si 3.838 7.693 21.243", "Si 3.839 1.918 22.607", "Si 5.765 5.767 23.960", "Si 5.765 7.688 25.324", "Si 7.683 3.846 26.693", "Si 7.686 5.768 28.061", "Si 1.915 1.918 29.378", "Si 1.916 3.820 30.753", "Si 3.812 7.711 32.144", "Si 5.765 5.767 18.519", "Si 5.765 7.692 19.882", "Si 7.691 3.842 21.243", "Si 7.693 5.767 22.605", "Si 1.915 1.918 23.973", "Si 1.915 3.842 25.337", "Si 3.847 -0.009 26.693", "Si 3.855 1.918 28.051", "Si 5.764 5.768 29.432", "Si 5.765 7.685 30.808", "Si 7.717 3.826 32.143", "Si 5.765 1.918 18.519", "Si 5.765 3.842 19.882", "Si 7.691 7.693 21.243", "Si 7.691 1.918 22.607", "Si 1.915 5.768 23.973", "Si 1.915 7.693 25.338", "Si 3.846 3.845 26.694", "Si 3.843 5.768 28.060", "Si 5.765 1.919 29.444", "Si 5.765 3.852 30.809", "Si 7.717 7.711 32.144", "Si 3.710 5.768 33.466", "Si 5.761 1.920 34.887", "Si 5.763 3.718 36.380", "Si 7.711 0.744 37.554", "Si 3.827 1.919 33.535", "Sn 5.764 5.770 34.939", "Si 5.765 0.121 36.381", "Si 7.710 3.097 37.554", "Si 7.818 5.769 33.466", "Si 1.912 1.919 34.908", "Si 1.914 3.827 36.311", "Si 3.816 0.743 37.554", "Si 7.697 1.919 33.535", "Si 1.914 5.769 34.966", "Si 1.916 0.012 36.312", "Si 3.815 3.097 37.554", "Ni 1.914 0.018 38.709", "Si 3.834 7.686 39.974", "Si 1.914 1.921 40.002", "Ni 7.685 5.771 41.322", "Si 1.914 5.771 42.589", "Si 7.690 7.688 42.643", "Ni 5.764 3.855 43.954", "Ni 1.913 3.823 38.708", "Si 3.833 3.856 39.973", "Si 1.913 5.770 39.884", "Ni 7.697 1.922 41.362", "Si 1.914 1.922 42.641", "Si 7.690 3.855 42.643", "Ni 5.763 7.687 43.954", "Ni 5.764 0.052 38.732", "Si 7.694 7.687 39.974", "Si 5.763 1.921 40.034", "Ni 3.841 5.771 41.322", "Si 5.763 5.771 42.590", "Si 3.837 7.687 42.643", "Ni 1.914 3.860 43.958", "Ni 5.763 3.789 38.732", "Si 7.693 3.858 39.973", "Si 5.763 5.770 39.873", "Ni 3.830 1.921 41.362", "Si 5.763 1.921 42.634", "Si 3.837 3.854 42.643", "Ni 1.914 7.682 43.957", "Si 7.688 3.852 45.266", "Si 5.764 5.771 45.264", "Ni 3.838 1.921 46.566", "Si 5.764 1.921 47.888", "Si 3.840 3.845 47.893", "Ni 1.915 -0.002 49.175", "Si 3.840 7.697 50.512", "Si 1.915 1.921 50.514", "Ni 7.689 5.771 51.779", "Si 1.915 5.771 53.204", "Si 7.689 7.696 53.204", "Ni 5.765 3.846 54.531", "Si 7.688 7.689 45.266", "Si 5.764 1.921 45.257", "Ni 3.841 5.770 46.582", "Si 5.764 5.770 47.895", "Si 3.840 7.696 47.893", "Ni 1.915 3.843 49.175", "Si 3.840 3.844 50.512", "Si 1.915 5.770 50.512", "Ni 7.690 1.921 51.783", "Si 1.915 1.921 53.204", "Si 7.689 3.846 53.204", "Ni 5.765 7.695 54.531", "Si 3.840 3.852 45.266", "Si 1.914 5.771 45.268", "Ni 7.689 1.921 46.566", "Si 1.914 1.921 47.888", "Si 7.689 3.845 47.893", "Ni 5.764 0.000 49.176", "Si 7.689 7.697 50.512", "Si 5.765 1.921 50.515", "Ni 3.840 5.771 51.780", "Si 5.765 5.771 53.204", "Si 3.840 7.696 53.204", "Ni 1.915 3.846 54.531", "Si 3.839 7.689 45.266", "Si 1.914 1.921 45.257", "Ni 7.687 5.770 46.582", "Si 1.914 5.770 47.893", "Si 7.689 7.696 47.893", "Ni 5.764 3.842 49.176", "Si 7.689 3.844 50.512", "Si 5.765 5.770 50.511", "Ni 3.840 1.921 51.783", "Si 5.765 1.921 53.204", "Si 3.840 3.846 53.204", "Ni 1.915 7.695 54.531"]}, "run_times": ["r²SCAN relaxation in our DFT code, 15 runs (176 to 352 atoms): 215 to 641 s each on 16 vCPUs (AMD EPYC, Intel Xeon).", "search of the dopant's sites with the learned potential PET-MAD (176 atoms): 674 s on 16 vCPUs (AMD EPYC).", "r²SCAN single point in our DFT code, 24 runs (176 to 352 atoms): 128 to 602 s each on 16 vCPUs (AMD EPYC, Intel Xeon).", "HSE06 single point in our DFT code, 5 runs (176 atoms): 353 to 759 s each on 60 vCPUs (AMD EPYC, Intel Xeon).", "HSE06 single point in our DFT code, 5 runs (176 atoms): 357 to 452 s each on 32 vCPUs (AMD EPYC).", "r²SCAN single point in our DFT code, 3 runs (352 atoms): 350 to 361 s each on 32 vCPUs (AMD EPYC).", "r²SCAN band edges of a bulk crystal in our DFT code, 2 runs (2 atoms): 5 s each on 16 vCPUs (AMD EPYC).", "HSE06 band edges of a bulk crystal in our DFT code (2 atoms): 7 s on 16 vCPUs (AMD EPYC)."]}